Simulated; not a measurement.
{"formula": "Y3Ag3ZrSe8", "space_group": "R-3m", "property": "orbital make-up of the electronic states", "method": {"name": "r²SCAN+rVV10, with Löwdin's projections of the states", "program": "our DFT code", "known_error": "In our tests on 61 crystals, our DFT code and VASP agreed within 0.05 eV on a centre and 1 point on a share nine times in ten, but another choice of orbitals often changes a share by 10 to 60% of itself, and typically moves a centre by 0.1 eV, or by 0.3 for an early metal's d and 0.7 for a metal's p."}, "notes": ["Our DFT code projects the states on free atoms' orbitals, made orthogonal by Löwdin's method, and our own script averages over energy, so counts and shares are approximate.", "A shell's centre is the mean energy of the middle 80% of its filled states, over all its element's atoms, and its marks are the means around their 10% and 90% points. Its count includes its share of the bonds, so a formally empty shell has one too.", "The shares of the highest filled and the lowest empty state are means over any states that are degenerate with them. Those within 0.3 eV can differ, since a flatter band nearby can outweigh that state.", "The rest of the states lies in shells that aren't named, such as most elements' outer s, or in no orbital, as between the atoms. Most metals' empty p shells aren't projected on, so their neighbours' counts and shares take in part of that weight.", "The d shell of Y is wide enough to take in part of the neighbours' states, so its weight in the filled states can be too high.", "These states are calculated without spin–orbit coupling, which would split Se 4p.", "The remaining notes are on the crystal's structure and ground state.", "r²SCAN+rVV10 puts Cu's and Ag's filled d levels too high, so such a compound's gap is typically 0.6 to 1.1 eV too narrow, and can close."], "values": {"filled_shells": {"Ag 4d": {"electrons_per_atom": 9.9, "centre_eV": -3.09, "lower_mark_eV": -4.0, "upper_mark_eV": -1.3}, "Y 4d": {"electrons_per_atom": 1.8, "centre_eV": null, "lower_mark_eV": null, "upper_mark_eV": -0.9}, "Zr 4d": {"electrons_per_atom": 2.5, "centre_eV": null, "lower_mark_eV": null, "upper_mark_eV": -1.5}, "Se 4p": {"electrons_per_atom": 4.7, "centre_eV": -2.5, "lower_mark_eV": -4.2, "upper_mark_eV": -0.7}}, "shares_within_0.3_eV_of_the_valence_band_top_percent": {"Se 4p": 74, "Ag 4d": 19, "Y 4d": 3, "Zr 4d": 1, "the rest": 3}, "shares_within_0.3_eV_of_the_conduction_band_bottom_percent": {"Zr 4d": 60, "Y 4d": 19, "Se 4p": 11, "Ag 4d": 1, "the rest": 9}, "shares_of_the_highest_filled_state_percent": {"Se 4p": 77, "Ag 4d": 19, "Y 4d": 1, "Zr 4d": 1, "the rest": 2}, "shares_of_the_lowest_empty_state_percent": {"Zr 4d": 53, "Y 4d": 26, "Se 4p": 7, "Ag 4d": 2, "the rest": 12}}, "structure": {"cell": {"a": 8.147, "c": 19.475}, "sites": [["Ag", "9d", 0.5, 0, 0.5], ["Y", "9e", 0.5, 0, 0], ["Zr", "3a", 0, 0, 0], ["Se", "6c", 0, 0, 0.2505], ["Se", "18h", 0.1597, 0.8403, 0.0792]], "relaxed_in": "r²SCAN+rVV10", "starting_structure": "a calculated one from the Alexandria database"}, "ground_state": {"method": "r²SCAN+rVV10", "program": "our DFT code", "energy_above_hull_meV_per_atom": 49, "magnetic_order": "none"}, "notes_on_the_results": {"notes": ["Part of Y 4d lies far down, among the s bands, which pull its lower mark down to −11.4 eV, and can pull its centre too, which comes out at −3.45 eV, so neither is given as a value.", "Part of Zr 4d lies far down, among the s bands, which pull its lower mark down to −8.8 eV, and can pull its centre too, which comes out at −3.11 eV, so neither is given as a value.", "Energies are from the valence-band top, and states are counted down to −12 eV, or −17 for Y 4d, Zr 4d and Se 4p. A shell may have gaps between its marks, so its centre is a mean and needn't be a level. Weight in a distant band can pull a mark far out, and the centre too."]}, "run_times": {"this_property": ["Our DFT code, r²SCAN+rVV10 single point with density of states (15 atoms, 4×4×4 k-mesh, 9×9×9 k-mesh for the density of states): 36 s on 16 vCPUs (AMD EPYC)."]}}